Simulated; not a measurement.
{"formula": "LaMg3As3", "space_group": "P6_3/mmc", "property": "refractive index and optical absorption", "method": {"name": "r²SCAN+rVV10 by independent particles, moved to HSE06's gap, without excitons, local fields, phonons or spin–orbit coupling", "program": "dft", "known_error": "In our tests on 54 crystals with direct gaps over 1.2 eV, it missed the refractive index measured below the gap by 3% on average, while Abbe numbers were about a quarter too high, and absorption near the edge was often only half the measured."}, "notes": ["r²SCAN+rVV10 misplaces the f levels of La, so the transitions from or to them are unreliable.", "The onsets share the error of HSE06's gap. In our tests on 150 semiconductors to which it gave 1 to 4 eV, HSE06 missed the measured gap by 0.3 eV on average, and was up to about 1 eV too narrow in ionic ones."], "caution": "Some of these results are doubtful; see the notes after them.", "structure": {"cell": {"a": 4.36, "c": 21.48}, "sites": [["La", "2a", 0, 0, 0], ["Mg", "2c", "1/3", "2/3", 0.25], ["Mg", "4f", "1/3", "2/3", 0.6314], ["As", "2d", "1/3", "2/3", 0.75], ["As", "4f", "1/3", "2/3", 0.083]], "relaxed_in": "r²SCAN+rVV10", "starting_structure": "a calculated one, made by putting other elements into a structure from the Materials Project or the Crystallography Open Database and relaxing it with the learned potential PET-OMat"}, "values": {"refractive_index_at_long_wavelengths": 2.96, "electronic_permittivity": 8.75, "refractive_index_at_589_nm": 3.74, "refractive_index_at_589_nm_by_polarisation": {"across c": 3.67, "along c": 3.88}, "birefringence_at_long_wavelengths": 0.029, "birefringence_at_589_nm": 0.204, "abbe_number": null, "onset_of_direct_absorption_at_1_per_μm_eV": 2.0, "onset_above_band_gap_eV": 0.7, "onset_of_direct_absorption_at_10_per_μm_eV": 2.27, "direct_absorption_at_589_nm_per_μm": 4.8, "efficiency_of_an_ideal_solar_cell_0.5_μm_thick_by_direct_absorption_percent": 14.2}, "ground_state": {"method": "r²SCAN+rVV10", "program": "dft", "energy_above_hull_meV_per_atom": 19, "magnetic_order": "none"}, "notes_on_the_results": {"notes": ["Every transition is moved up by 0.29 eV, which makes the least direct gap 1.85 eV, as in HSE06. The band gap in HSE06 is 1.30 eV, and without phonons nothing is absorbed between the two.", "The transition across r²SCAN+rVV10's least direct gap, at M, is weak: its Kane energy 2|p|²/m is 0.12 eV, as a mean over polarisations (0.18 across c and 0.00 along c). The first transition at that point whose mean Kane energy is 1 eV or more lies 0.65 eV higher.", "The polarisations' onsets lie close together: their spread, from where one reaches 1 per μm to where all do, is 0.08 eV.", "Up to 9 eV, the mean ε₂, smoothed, has peaks of 12 at 2.9 eV and 14 at 5.1 eV.", "Light of 589 nm lies above the direct gap, so the index there is the real part of a complex one, which we haven't tested and which can change fast with the wavelength. The mean index rises by 0.7307 from 656 to 486 nm, for an Abbe number of 3.8, which doesn't count, since the crystal absorbs at or near those wavelengths.", "Sunlight (AM1.5G) offers 35.9 mA/cm² above the band gap of 1.30 eV, of which a film 500 nm thick on a mirror, with no reflection at its front, absorbs 15.8 by direct transitions. With only the radiative loss of a perfect absorber with that gap, a film's efficiency would be 14.2%. With so indirect a gap a real film also absorbs with a phonon's help, as silicon does, and could be far more efficient.", "Spin–orbit coupling, which is left out, narrows the band gap by 0.09 eV, and may move the onsets by as much.", "The remaining notes are on the crystal's structure and ground state.", "At its size, the gap in r²SCAN+rVV10 is typically 20 to 40% too narrow, by our tests, and can be under half the real one."]}, "run_times": {"this_property": ["HSE06 single point (14 atoms, 72 k-points): 37 s on 16 vCPUs (AMD EPYC).", "r²SCAN+rVV10 single point with independent-particle optics, 2 runs (14 atoms, 98 k-points): 34 s (1 k-point for the optics, 49 empty bands) and 10 min (89 empty bands) on 4 vCPUs (AMD EPYC).", "Together these used 54 vCPU-minutes."]}}